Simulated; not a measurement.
{"formula": "ZnIn6Sn2", "space_group": "C2/m", "property": "band gap", "method": {"name": "HSE06, without phonons or spin–orbit coupling", "program": "dft", "known_error": "In our tests HSE06 closed several narrow gaps, of up to 0.3 eV, and an optical one of 0.75 eV. A zero can also be false where the real crystal has a lower symmetry."}, "notes": ["The remaining notes are on the crystal's structure and ground state.", "r²SCAN puts grey tin, the reference for Sn, about 0.1 eV per atom too far below white tin, the metal (against the real difference in Mehl et al., arXiv:2010.07168). So a metal's formation energy can be about 0.1 eV too high for each Sn atom, as our fit to measured intermetallics also finds, with a wide scatter. That changes its energy above the hull only where elemental Sn is a competing phase."], "values": {"band_gap_eV": 0.0, "band_gap_with_spin_orbit_eV": null}, "structure": {"cell": {"a": 16.792, "b": 3.312, "c": 8.343, "beta": 98.93}, "sites": [["Zn", "2a", 0, 0, 0], ["In", "4i", 0.0927, 0, 0.6236], ["In", "4i", 0.2317, 0, 0.3293], ["In", "4i", 0.3381, 0, 0.0345], ["Sn", "4i", 0.4371, 0, 0.7298]], "relaxed_in": "r²SCAN", "starting_structure": "a calculated one from the Alexandria database"}, "ground_state": {"method": "r²SCAN", "program": "dft", "energy_above_hull_meV_per_atom": 87, "band_gap_eV": 0.0, "band_gap_with_spin_orbit_eV": 0.0, "magnetic_order": "none"}, "notes_on_the_results": {"notes": ["HSE06 with spin–orbit coupling wasn't run, since so plain a metal would have no gap with it either."]}, "run_times": {"this_property": ["HSE06 single point with band energies (9 atoms, 80 k-points, bands at 9 k-points): 33 s on 16 vCPUs (AMD EPYC)."]}}